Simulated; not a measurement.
{"formula": "ScNi2Zn4", "space_group": "I4/mmm", "property": "orbital make-up of the electronic states", "method": {"name": "r²SCAN, with Löwdin's projections of the states", "program": "our DFT code", "known_error": "In our tests on 61 crystals, our DFT code and VASP agreed within 0.05 eV on a centre and 1 point on a share nine times in ten, but another choice of orbitals often changes a share by 10 to 60% of itself, and typically moves a centre by 0.1 eV, or by 0.3 for an early metal's d and 0.7 for a metal's p."}, "notes": ["Our DFT code projects the states on free atoms' orbitals, made orthogonal by Löwdin's method, and our own script averages over energy, so counts and shares are approximate.", "A shell's centre is the mean energy of the middle 80% of its filled states, over all its element's atoms, and its marks are the means around their 10% and 90% points. Its count includes its share of the bonds, so a formally empty shell has one too.", "In our tests against measurement (in arXiv:1505.05245 and arXiv:2007.11150), r²SCAN put the d states of Zn and Cd 1.6 to 3.2 eV too high.", "Energies are from the Fermi level, and states are counted down to −12 eV, or −17 for Sc 3d and Zn 3d. A shell may have gaps between its marks, so its centre is a mean and needn't be a level. Weight in a distant band can pull a mark far out, and the centre too.", "Densities of states are of both spins, and are converged to about 5%, except beside narrow peaks and in dips. Those at the Fermi level are averaged over about 0.1 eV, so beside a steep edge they take in its tail.", "The rest of the states lies in shells that aren't named, such as most elements' outer s, or in no orbital, as between the atoms. Most metals' empty p shells aren't projected on, so their neighbours' counts and shares take in part of that weight.", "The d shell of Sc is wide enough to take in part of the neighbours' states, so its weight in the filled states and at the Fermi level can be too high."], "values": {"filled_shells": {"Sc 3d": {"electrons_per_atom": 2.3, "centre_eV": -2.13, "lower_mark_eV": -6.3, "upper_mark_eV": -0.3}, "Ni 3d": {"electrons_per_atom": 9.0, "centre_eV": -1.68, "lower_mark_eV": -3.0, "upper_mark_eV": -0.6}, "Zn 3d": {"electrons_per_atom": 9.9, "centre_eV": -7.5, "lower_mark_eV": -8.0, "upper_mark_eV": -6.9}}, "states_at_the_fermi_level_per_eV_per_atom": 0.44, "mean_states_per_eV_per_atom_in_ranges_from_the_fermi_level": {"−1.5 to 0 eV": 1.0, "−0.3 to 0 eV": 0.49, "0 to 0.3 eV": 0.38, "0 to 1.5 eV": 0.54}, "shares_at_the_fermi_level_percent": {"Ni 3d": 40, "Sc 3d": 23, "Zn 3d": 1, "the rest": 35}, "states_at_the_fermi_level_per_eV_per_atom_of_its_element": {"Sc 3d": 0.71, "Ni 3d": 0.63, "Zn 3d": 0.012}}, "structure": {"cell": {"a": 6.238, "c": 4.908}, "sites": [["Sc", "2a", 0, 0, 0], ["Ni", "4d", 0, 0.5, 0.25], ["Zn", "8h", 0.3041, 0.3041, 0]], "relaxed_in": "r²SCAN", "starting_structure": "a calculated one from the Alexandria database"}, "ground_state": {"method": "r²SCAN", "program": "our DFT code", "energy_above_hull_meV_per_atom": 51, "magnetic_order": "none"}, "notes_on_the_results": {"notes": ["Within 1.5 eV of the Fermi level the density of states, per eV and atom and averaged over about 0.1 eV, is highest (1.87) at the lower end of that range. Within 1.5 eV of the Fermi level it is lowest (0.34) at +0.35 eV."]}, "run_times": {"this_property": ["Our DFT code, r²SCAN single point with density of states (7 atoms, 9×9×9 k-mesh, 17×17×17 k-mesh for the density of states): 13 s on 16 vCPUs (AMD EPYC)."]}}